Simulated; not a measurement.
{"formula": "Al", "space_group": "Fm-3m", "property": "the elastic constants, and the bulk, shear and Young's moduli", "method": {"name": "small strains, starting from the crystal as relaxed in optB86b-vdW", "program": "VASP 6.6.1", "run_in": "optB86b-vdW", "as_run": ["VASP strained the relaxed crystal, in optB86b-vdW."], "in_general": "The cell is strained slightly along each independent direction, its atoms are relaxed, and the elastic constants are read from the stresses, in the ground state's own method and magnetic order. The moduli are Hill's means for a dense polycrystal at 0 K. They say how a perfect crystal gives at first, and nothing of when it yields or breaks. Our DFT code, VASP or ABINIT gives the forces and stresses, and our own scripts fit the constants to them. Outside our DFT code they also relax the atoms, and they correct VASP's stress for its cutoff."}, "notes": ["VASP strained the relaxed crystal, in optB86b-vdW."], "structure": {"cell": {"a": 4.034}, "sites": [["Al", "4a", 0, 0, 0]], "relaxed_in": "optB86b-vdW", "starting_structure": "a measured one from the Crystallography Open Database"}, "values": {"bulk_modulus_in_GPa": 78, "shear_modulus_in_GPa": 29, "Young's_modulus_in_GPa": 78}, "notes_on_the_results": {"notes": ["Elastic constants in GPa (atoms relaxed under strains of about 2%): C₁₁ = 113, C₁₂ = 60.5, C₄₄ = 31.3.", "A polycrystal, by Hill's mean: bulk modulus 77.9 GPa, shear modulus 29.2 GPa, Young's modulus 77.8 GPa, Poisson's ratio 0.33."]}, "run_times": {"this_calculation": ["The learned potential PET-OMat, finite-difference Hessian to precondition DFT's relaxation, 2 runs (1 atom): 1 s each on 4 vCPUs (AMD EPYC).", "VASP, optB86b-vdW relaxation in a fixed cell for the elastic constants, 2 runs (1 atom, 29×29×29 k-mesh, 1 step): 39 to 46 s each on 16 vCPUs.", "Together these used 23 vCPU-minutes."]}}